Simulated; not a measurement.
{"material": "amorphous Si₆₈Ca₃₂ oxynitride with 18% N", "nominal_atomic_percent": {"Ca": 12.59, "N": 10.92, "O": 49.73, "Si": 26.76}, "how_its_cells_were_made": "The learned potential PET-MAD-S 1.6 cooled 6 melts of about 100 atoms (starting temperature 3700 to 4100 K) at 82 to 91 K/ps, with its pressure corrected to DFT's, to 45% of their starting temperature, and then to 300 K in a few ps. VASP, in r²SCAN+rVV10 without spin, then relaxed each glass's atoms and volume at 0 K. Springs kept the hot anions from pairing. So fast a quench leaves more disorder than a real glass has, and the composition may really crystallise or unmix.", "cell": "Number 6 of 6. One cell's values scatter about the glass's.", "atoms_in_the_cell": {"Ca": 13, "N": 12, "O": 51, "Si": 28}, "structure": {"method": "A learned potential's quench, last relaxed in r²SCAN+rVV10 by our DFT code.", "cubic_cell_side_angstrom": 11.178, "positions_angstrom": {"Ca": [[1.88, 8.41, 1.37], [6.73, 4.14, 7.88], [5.31, 0.31, 6.51], [1.84, 1.91, 11.05], [9.82, 3.72, 10.03], [0.15, 3.6, 2.78], [7.61, 9.09, 6.19], [7.67, 4.69, 1.07], [10.66, 10.0, 9.89], [3.44, 8.57, 4.81], [9.02, 5.8, 4.12], [11.01, 5.9, 7.46], [3.45, 2.58, 4.32]], "N": [[6.55, 1.6, 8.28], [3.21, 4.85, 5.02], [6.71, 0.4, 10.76], [1.55, 0.02, 9.11], [7.47, 4.03, 5.61], [1.53, 1.23, 4.3], [3.07, 1.63, 2.02], [4.49, 11.03, 8.77], [1.3, 6.81, 5.85], [9.4, 2.05, 5.11], [0.21, 0.76, 6.74], [0.38, 1.11, 1.62]], "O": [[7.02, 2.15, 3.65], [7.77, 7.61, 7.71], [6.8, 10.66, 4.85], [0.68, 3.97, 0.64], [8.87, 2.77, 7.65], [0.11, 5.64, 3.51], [9.08, 0.89, 2.78], [6.89, 10.54, 2.05], [5.19, 6.64, 4.46], [2.1, 4.95, 7.52], [2.8, 11.09, 6.57], [0.08, 8.19, 0.15], [3.83, 5.7, 2.46], [3.81, 6.82, 6.89], [4.4, 4.01, 8.68], [2.9, 8.96, 8.13], [4.54, 10.55, 0.86], [2.22, 4.0, 9.88], [0.13, 2.31, 9.23], [9.63, 7.66, 9.53], [9.79, 10.41, 5.09], [1.11, 9.88, 4.98], [4.84, 6.92, 0.32], [9.38, 11.0, 0.48], [0.35, 5.88, 9.94], [7.71, 7.6, 4.6], [2.4, 10.43, 2.39], [9.55, 5.87, 0.4], [7.17, 6.7, 10.16], [4.69, 11.09, 3.46], [4.63, 2.04, 10.32], [8.64, 0.23, 7.0], [10.7, 9.97, 2.67], [2.32, 2.35, 7.81], [5.06, 7.76, 9.03], [5.39, 4.06, 3.69], [8.84, 5.33, 8.63], [9.08, 3.64, 2.92], [7.0, 6.29, 2.5], [1.91, 7.67, 3.37], [5.65, 8.72, 3.31], [6.56, 4.02, 10.18], [10.06, 4.61, 6.0], [8.59, 2.45, 0.24], [5.23, 2.34, 5.61], [2.4, 6.1, 0.37], [8.98, 0.74, 9.41], [5.08, 9.05, 6.56], [10.61, 7.95, 4.35], [6.38, 8.94, 11.11], [4.32, 4.31, 0.31]], "Si": [[5.56, 0.9, 9.48], [1.39, 5.0, 10.86], [4.39, 5.33, 3.96], [4.28, 8.18, 7.67], [2.79, 3.78, 8.38], [3.92, 5.74, 0.89], [9.85, 0.63, 5.95], [6.15, 10.38, 0.61], [2.63, 5.86, 6.21], [8.64, 2.22, 3.56], [8.33, 0.96, 10.93], [10.43, 6.92, 10.78], [1.46, 0.21, 5.63], [8.16, 1.34, 8.11], [0.78, 6.89, 4.25], [1.66, 0.82, 2.67], [5.85, 7.6, 10.41], [10.86, 9.53, 4.24], [0.95, 1.37, 8.23], [3.81, 0.13, 2.1], [6.48, 7.29, 3.64], [5.04, 3.6, 10.21], [8.29, 6.81, 8.95], [6.32, 3.16, 4.74], [6.15, 10.29, 3.48], [2.95, 10.61, 8.31], [10.2, 0.18, 1.89], [8.98, 3.44, 6.08]]}}, "density": {"method": "The volume that VASP's r²SCAN+rVV10 gave after the learned potential's quench.", "known_error": "It was 4% from the measured density (root mean square) in 45 oxide glasses and dense films.", "g_per_cm3": 2.72}, "thermal_conductivity": {"method": "Calculated by the harmonic theory of Allen and Feldman, in r²SCAN+rVV10 without spin, by our plane-wave PAW DFT code. That relaxed the cell's atoms again at its volume, to 0.003 eV/Å, and found its force constants by perturbation theory, at 500 eV and Γ. They were interpolated to 4×4×4 wavevectors, with the long-ranged forces of the Born charges. A mode's diffusivity sums its couplings to the others by the heat flux, and we gave that sum's delta function a Gaussian's standard deviation of 1.3 meV, which is four spacings of the lower half of the modes. The modes have Bose–Einstein statistics, and the structure is frozen at every temperature. Anharmonicity, the long free paths of sound waves, any electrons' heat and a film's interfaces are left out.", "known_error": "It usually reads low, and it failed its check on films. For about 55 bulk oxide glasses at room temperature, it gave a median 0.8 of the measured value, and 0.65 to 1.1 for eight in ten. About a quarter of those were measured as diffusivities, which we multiplied by our own heat capacities. For 19 oxide and nitride films the median was 0.8 too, but that range was 0.5 to 1.6, and it predicted the changes between one laboratory's films no better than assuming none. In–Zn and In–Ga–Zn oxides read 0.45 to 0.75, and no oxide of Hf or Zr could be checked. Other temperatures are nearly unchecked, and the cold values can be much lower still, as Si₃N₄'s was at 100 K.", "at_300_k_w_per_m_k": 0.874, "along_x_y_and_z_at_300_k_w_per_m_k": [0.871, 0.815, 0.935], "by_temperature_w_per_m_k": {"100 K": 0.441, "150 K": 0.613, "200 K": 0.73, "250 K": 0.813, "300 K": 0.874, "400 K": 0.955, "500 K": 1.0, "600 K": 1.04}}, "dielectric_response": {"method": "Perturbation theory in r²SCAN+rVV10 by our DFT code, on a shifted 2×2×2 mesh, with the ions' part from the harmonic modes at Γ. One soft mode can dominate that part in a cell.", "known_error": "These weren't themselves checked against measurements. In 356 oxide cells both constants were a median 2% above those of a method in VASP, whose static constant erred by about 25% against measured oxides. That one was 1.6 to 1.8 times too high for five of nine films with much La or Zr, and only 0.4 to 0.6 of the four highest measured constants, those of Nb₂O₅, SrTa₂O₆, LaLuO₃ and a bismuth borate.", "electronic_dielectric_constant": 2.8, "static_dielectric_constant": 9.02, "mean_born_charges_e": {"Ca": 2.38, "N": -2.14, "O": -1.81, "Si": 3.11}}, "run_times": ["r²SCAN+rVV10 relaxation, perturbation theory with a field and Allen–Feldman sums in our DFT code (104 atoms): 470 s on 16 vCPUs (AMD EPYC)."]}